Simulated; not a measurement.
{"material": "amorphous In₅₇Ga₂₄Sn₁₉ oxide", "family": "amorphous oxide semiconductors", "design": {"base": "In", "second": "Sn", "second_percent": 19, "third": "Ga", "third_percent": 24, "fourth": null, "fourth_percent": 0}, "nominal_atomic_percent": {"Ga": 9.25, "In": 21.97, "O": 61.46, "Sn": 7.32}, "method": "One cell of this glass, which learned potentials quenched from the melt and DFT then relaxed. One cell's values scatter about the glass's. Springs kept the hot anions from pairing. So fast a quench leaves more disorder than a real glass has, and the composition may really crystallise or unmix. VASP then calculated the cells in r²SCAN+rVV10 at one k-point, without spin. A cell counts as relaxed if no force is over 0.15 eV/Å. A learned potential proposes how the ions follow a strain or a field, and directions in which it slides are pinned. That can leave one cell's modulus a fifth too high. The moduli are Voigt's averages, an upper bound. Neighbours are counted within 1.32 times the cation's usual distance to its three nearest anions, and their means are over the cations. The mean bond length averages each kind of bond's median. The formation energy is from the elements' crystals and molecules, whose runs had their own cutoff and k-meshes, with no correction. The electrons' responses are plain r²SCAN's. The spectrum is of independent electrons on a finer mesh, with the empty bands raised by HSE06's shift. Tauc's line is fitted where α is 30,000 to 200,000 per cm, and no gap is given where it ends well below the cells' lowest transitions. The index is at 633 nm, from ε∞ in a finite field, with that spectrum's dispersion.", "check_against_measurements": {"summary": "Against measurements on dense films and bulk glasses of oxides and oxynitrides, this method's mean error, and its root-mean-square error in a change, were: density 1% low and 5% (45 cases); Young's modulus 18% low and 21% (29 cases); index 1% high and 3% (34 cases); dielectric constant κ 3% low and 37% (76 cases); Tauc gap 13% low and 23% (31 cases, and 1 with no value). Over amorphous materials of all sorts, they were 1% high and 2% for 50 bond lengths, and 1% high and 13% for 53 coordination numbers. No formation energy or thermal conductivity was compared.", "properties": {"density": {"bar": "met", "least_change_taken_as_resolved": "12%"}, "Young's modulus": {"bar": "missed, with an error in a change of 21% (23% among films), against a bar of 11% and 64% for predicting no change", "least_change_taken_as_resolved": "26%"}, "refractive index": {"bar": "missed, with an error in a change of 4.1% among films, against a bar of 3.5% and 19% for predicting no change", "least_change_taken_as_resolved": "7%"}, "dielectric constant κ": {"bar": "missed, with an error in a change of 37% (45% among films), against a bar of 15% and 90% for predicting no change", "least_change_taken_as_resolved": "57%"}, "mean bond length": {"bar": "missed, with an error in a change of 2.7% among films, against a bar of 2% and 22% for predicting no change", "least_change_taken_as_resolved": "4%"}, "mean coordination number": {"bar": "missed, with an error in a change of 13% (15% among films), against a bar of 10% and 69% for predicting no change", "least_change_taken_as_resolved": "17%"}}}, "atoms_in_the_cell": {"Ga": 10, "In": 22, "O": 62, "Sn": 7}, "density_g_per_cm3": 6.411, "youngs_modulus_gpa": 116.31, "mean_coordination": 5.385, "mean_bond_length_angstrom": 2.077, "formation_energy_ev_per_atom": -1.84, "bulk_modulus_gpa": 120.886, "shear_modulus_gpa": 43.411, "failures": [], "structure_from_the_learned_potential": {"cubic_cell_side_angstrom": 10.939, "positions_angstrom": {"Ga": [[10.737, 7.618, 8.082], [3.445, 0.328, 1.531], [9.614, 4.877, 1.142], [5.373, 6.603, 4.397], [0.24, 4.298, 3.692], [8.077, 8.739, 4.82], [5.756, 9.412, 2.434], [2.564, 6.364, 2.396], [10.451, 1.642, 1.164], [6.779, 9.592, 10.356]], "In": [[5.356, 3.978, 6.827], [1.368, 9.054, 1.481], [7.879, 1.815, 10.848], [6.27, 4.809, 1.623], [7.991, 5.175, 4.314], [3.334, 4.001, 4.297], [5.556, 1.998, 3.443], [3.212, 6.877, 7.151], [1.179, 4.446, 6.657], [4.423, 7.728, 10.369], [3.432, 0.911, 6.427], [7.402, 6.874, 7.478], [4.702, 1.313, 9.409], [5.276, 9.241, 7.222], [4.659, 4.622, 9.841], [10.857, 1.778, 9.282], [1.608, 6.149, 10.074], [7.87, 4.686, 9.539], [1.986, 9.95, 9.16], [10.633, 10.722, 6.443], [9.434, 7.54, 10.783], [0.222, 7.606, 4.837]], "O": [[1.026, 6.181, 7.899], [5.176, 7.333, 6.254], [5.477, 0.412, 7.53], [8.481, 0.824, 2.078], [2.71, 4.425, 10.652], [7.437, 9.257, 3.127], [10.665, 2.569, 2.905], [5.098, 0.222, 2.438], [6.468, 3.508, 10.784], [9.694, 0.712, 10.67], [4.774, 8.292, 3.524], [0.353, 10.9, 8.367], [4.465, 3.116, 8.458], [9.015, 1.016, 7.114], [10.395, 8.345, 1.498], [3.713, 5.967, 3.764], [0.963, 2.284, 0.173], [5.417, 9.107, 0.634], [0.715, 8.204, 9.62], [0.089, 2.964, 7.526], [9.021, 7.48, 8.749], [8.851, 2.856, 9.158], [3.601, 8.781, 8.507], [8.059, 7.02, 5.478], [0.378, 5.574, 5.074], [1.665, 7.785, 3.264], [7.133, 1.066, 4.546], [2.944, 0.763, 8.41], [5.134, 5.993, 0.38], [4.282, 10.159, 5.553], [3.237, 4.842, 6.383], [10.092, 0.781, 4.656], [6.187, 5.382, 8.395], [1.725, 4.656, 2.435], [10.709, 5.779, 10.912], [3.875, 1.733, 0.343], [2.543, 10.205, 2.912], [9.761, 9.014, 4.07], [6.493, 0.455, 10.125], [1.651, 0.16, 5.432], [7.028, 2.704, 6.908], [2.588, 10.167, 0.235], [7.252, 3.312, 3.011], [9.724, 5.248, 2.936], [6.303, 8.428, 8.966], [4.391, 2.392, 5.253], [5.989, 4.943, 5.16], [6.692, 6.272, 3.062], [8.256, 9.22, 0.394], [9.164, 3.527, 5.08], [1.436, 3.133, 4.786], [2.161, 8.083, 5.83], [7.302, 9.626, 6.257], [8.741, 5.086, 7.588], [8.128, 5.783, 0.382], [0.114, 0.019, 2.141], [3.521, 6.281, 9.092], [10.496, 8.62, 6.575], [9.238, 3.136, 0.875], [4.442, 3.561, 2.44], [2.49, 1.731, 2.589], [2.572, 7.279, 0.785]], "Sn": [[0.984, 1.105, 3.781], [7.147, 0.721, 6.507], [9.008, 3.152, 7.115], [3.119, 9.047, 4.397], [9.202, 9.84, 2.172], [2.582, 3.126, 1.131], [8.741, 2.025, 3.707]]}}, "structure_relaxed_by_dft": {"cubic_cell_side_angstrom": 10.933, "positions_angstrom": {"Ga": [[10.714, 7.591, 8.085], [3.453, 0.315, 1.523], [9.613, 4.893, 1.157], [5.372, 6.608, 4.394], [0.233, 4.283, 3.706], [8.086, 8.734, 4.826], [5.753, 9.409, 2.452], [2.558, 6.357, 2.396], [10.446, 1.649, 1.155], [6.767, 9.607, 10.368]], "In": [[5.348, 3.969, 6.818], [1.361, 9.039, 1.464], [7.864, 1.833, 10.849], [6.265, 4.838, 1.627], [7.992, 5.173, 4.32], [3.323, 3.996, 4.289], [5.568, 2.016, 3.426], [3.221, 6.865, 7.147], [1.19, 4.423, 6.669], [4.417, 7.74, 10.36], [3.417, 0.917, 6.4], [7.381, 6.865, 7.456], [4.687, 1.315, 9.392], [5.271, 9.242, 7.231], [4.68, 4.631, 9.839], [10.844, 1.755, 9.264], [1.613, 6.149, 10.069], [7.898, 4.706, 9.541], [1.974, 9.943, 9.137], [10.608, 10.685, 6.414], [9.415, 7.551, 10.786], [0.212, 7.575, 4.831]], "O": [[1.023, 6.158, 7.908], [5.208, 7.322, 6.269], [5.479, 0.418, 7.531], [8.474, 0.833, 2.072], [2.728, 4.444, 10.664], [7.44, 9.266, 3.142], [10.656, 2.572, 2.898], [5.104, 0.233, 2.451], [6.469, 3.532, 10.79], [9.677, 0.712, 10.652], [4.761, 8.295, 3.545], [0.34, 10.877, 8.338], [4.447, 3.121, 8.454], [9.01, 1.004, 7.106], [10.378, 8.338, 1.508], [3.717, 5.958, 3.764], [0.967, 2.291, 0.155], [5.395, 9.121, 0.65], [0.698, 8.201, 9.625], [0.091, 2.94, 7.518], [8.989, 7.451, 8.757], [8.835, 2.858, 9.149], [3.587, 8.778, 8.49], [8.097, 7.01, 5.475], [0.401, 5.549, 5.089], [1.639, 7.772, 3.258], [7.128, 1.07, 4.544], [2.933, 0.757, 8.384], [5.142, 6.022, 0.381], [4.273, 10.149, 5.562], [3.242, 4.83, 6.377], [10.081, 0.777, 4.645], [6.201, 5.366, 8.39], [1.722, 4.638, 2.448], [10.71, 5.788, 10.913], [3.877, 1.733, 0.334], [2.549, 10.181, 2.885], [9.78, 9.036, 4.084], [6.479, 0.476, 10.129], [1.652, 0.099, 5.394], [7.027, 2.707, 6.879], [2.579, 10.163, 0.211], [7.266, 3.331, 3.005], [9.725, 5.268, 2.954], [6.284, 8.436, 8.983], [4.398, 2.39, 5.241], [6.003, 4.947, 5.163], [6.704, 6.297, 3.064], [8.245, 9.227, 0.413], [9.182, 3.523, 5.076], [1.442, 3.087, 4.799], [2.157, 8.048, 5.825], [7.302, 9.615, 6.268], [8.757, 5.086, 7.567], [8.122, 5.804, 0.397], [0.117, 0.021, 2.132], [3.528, 6.277, 9.086], [10.482, 8.589, 6.572], [9.234, 3.15, 0.865], [4.444, 3.568, 2.429], [2.484, 1.723, 2.579], [2.573, 7.284, 0.781]], "Sn": [[0.98, 1.108, 3.777], [7.143, 0.719, 6.502], [9.004, 3.15, 7.111], [3.093, 9.054, 4.404], [9.201, 9.843, 2.183], [2.587, 3.121, 1.125], [8.735, 2.028, 3.705]]}}, "run_times": ["melt and quench on the learned potential PET-MAD-S 1.6 (with VASP's single points, to correct its pressure), 6 runs (96 to 101 atoms): 2,616 to 5,169 s each on 16 vCPUs (AMD EPYC).", "r²SCAN+rVV10 relaxation in VASP, 6 runs (96 to 101 atoms): 1,861 to 7,251 s each on 16 vCPUs (AMD EPYC, Intel Xeon).", "r²SCAN response to a field in VASP, 4 runs (96 to 101 atoms): 2,632 to 4,073 s each on 16 vCPUs (AMD EPYC).", "r²SCAN+rVV10 force constants in VASP, 4 runs (96 to 101 atoms): 1,242 to 2,019 s each on 16 vCPUs (AMD EPYC, Intel Xeon).", "r²SCAN+rVV10 elastic constants in VASP, 6 runs (96 to 101 atoms): 2,457 to 4,504 s each on 16 vCPUs (AMD EPYC).", "HSE06 levels in VASP, 4 runs (96 to 101 atoms): 314 to 577 s each on 16 vCPUs (AMD EPYC).", "r²SCAN optical spectrum in VASP, 4 runs (96 to 101 atoms): 1,420 to 2,063 s each on 16 vCPUs (AMD EPYC)."]}